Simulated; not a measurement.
{"formula": "Sr6Sc2Al4O15", "space_group": "C2", "property": "surface energy and band edges", "of": {"face": "(1 0 0)", "terminations": ["Sr, with O at 1.48 Å beneath it as cut", "O, with SrScO at 0.35 Å and Al at 0.90 Å beneath it as cut"]}, "method": {"name": "r²SCAN on a slab, with HSE06 for the band edges that are marked so", "program": "dft", "known_error": "In our tests on ten faces, ionisation energies were on average 0.4 eV off in HSE06 and 0.8 in r²SCAN, and up to 1.1 and 1.7 too low (MgO), and seven faces' affinities 0.3 and 0.4 eV off on average, and up to 0.9 and 1.2; the surface energy is untested."}, "notes": ["The cut isn't flat, but goes round some atoms.", "The cut breaks 28.2 Sr–O (2.45 to 2.97 Å) and 4.7 Sc–O (2.10 to 2.11 Å) bonds per nm², for the two new faces together.", "The slab's two sides differ, so its energy and stress are their means, and any pair of numbers is in the order of the terminations.", "The slab is bare and stoichiometric. A learned potential (PET-OMat) chose its cut and starting positions, from which r²SCAN relaxed it, with its middle held. A reconstruction may have been missed.", "The remaining notes are on the crystal's structure and ground state.", "The gap in r²SCAN is typically 20 to 30% too narrow, by our tests."], "caution": "Some of these results are doubtful; see the notes after them.", "values": {"mean_surface_energy_J_per_m2": 1.27, "ionisation_energy_eV": [2.75, 5.04], "electron_affinity_eV": [-2.07, 0.22], "ionisation_energy_hse06_eV": [3.4, 5.68], "electron_affinity_hse06_eV": [-2.38, -0.09], "mean_tensile_surface_stress_averaged_over_directions_N_per_m": 0.5, "outer_atoms_move_out_from_slab_middle_A": [{"Sr": -0.59}, {"O": -0.03}]}, "structure": {"cell": {"a": 17.215, "b": 5.626, "c": 7.559, "beta": 91.33}, "sites": [["Sr", "2a", 0, 0, 0], ["Sr", "2b", 0, 0.9401, 0.5], ["Sr", "4c", 0.1621, 0.5464, 0.9722], ["Sr", "4c", 0.1736, 0.5268, 0.4983], ["Sc", "4c", 0.1583, 0.0263, 0.2489], ["Al", "4c", 0.0153, 0.5007, 0.2283], ["Al", "4c", 0.1923, 0.0352, 0.7552], ["O", "2a", 0, 0.4846, 0], ["O", "4c", 0.0549, 0.2225, 0.2779], ["O", "4c", 0.0707, 0.6064, 0.6894], ["O", "4c", 0.0874, 0.7222, 0.2537], ["O", "4c", 0.1401, 0.03, 0.9535], ["O", "4c", 0.1616, 0.0296, 0.5303], ["O", "4c", 0.2383, 0.3012, 0.2278], ["O", "4c", 0.2472, 0.3006, 0.7664]], "relaxed_in": "r²SCAN", "starting_structure": "a guess, made by putting other elements into another crystal's structure, and relaxing or resizing it with learned potentials", "slab": {"atoms": 81, "thickness_A": 25.8, "surface_cell": {"a": 5.63, "b": 7.56, "gamma": 90.0}}}, "ground_state": {"method": "r²SCAN", "program": "dft", "energy_above_hull_meV_per_atom": 0, "magnetic_order": "none"}, "notes_on_the_results": {"notes": ["Those differ slightly, which adds to the error of any difference between the runs, and can by itself fail a check.", "The slab's lowest empty level lies 2.5 eV below the crystal's conduction band. It isn't counted as a state of the face, since it is bound by under 0.7 eV, if at all, and so probably spreads into the vacuum.", "Another cut of this face gives 1.31 J/m², as the mean of its two sides."]}, "run_times": {"this_property": ["The learned potential PET-OMat, first guess at the structure, which DFT may not use (27 atoms): 11 s on 4 vCPUs (Intel Xeon).", "The learned potential PET-OMat, screening and relaxations of candidate slabs, 3 runs (at most 128 atoms): from 3.7 min (1 face) to 20 min (15 faces) on 16 vCPUs (AMD EPYC), summing to 29 min.", "r²SCAN single point, 2 runs (81 atoms, cell with vacuum): 2.1 min (12 k-points) and 15 min (80 k-points) on 16 vCPUs (AMD EPYC).", "r²SCAN single point, 3 runs (27 atoms): from 28 s (36 k-points) to 40 s (48 k-points) on 4 vCPUs (AMD EPYC), summing to 98 s.", "r²SCAN single point, 28 runs: from 13 s (54 atoms, 6 k-points, cell with vacuum) to 2.8 min (81 atoms, 50 k-points, cell with vacuum) on 16 vCPUs, summing to 24 min.", "r²SCAN relaxation in a fixed cell, 13 runs (cell with vacuum): from 31 s (54 atoms, 9 k-points, 6 steps) to 4.2 min (81 atoms, 6 k-points, 10 steps) on 16 vCPUs, summing to 19 min.", "r²SCAN single point with band energies, 6 runs (cell with vacuum): from 1.7 min (81 atoms, 12 k-points, bands at 22 k-points) to 4.2 min (162 atoms, 6 k-points, bands at 14 k-points) on 16 vCPUs, summing to 16 min.", "r²SCAN single point with band energies, 2 runs (27 atoms, bands at 1 k-point): 15 s (15 k-points) and 21 s (30 k-points) on 4 vCPUs (AMD EPYC).", "HSE06 single point with band energies (27 atoms, 15 k-points, bands at 2 k-points): 28 s on 16 vCPUs (AMD EPYC).", "HSE06 single point, 5 runs (cell with vacuum): from 60 s (54 atoms, 6 k-points) to 3.5 min (108 atoms, 3 k-points) on 16 vCPUs, summing to 11 min.", "Together these used 31 vCPU-hours.", "These runs were for 7 cuts of its faces together."]}}